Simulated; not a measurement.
{"formula": "La5YIn6", "space_group": "Immm", "property": "Bader charges", "method": {"name": "r²SCAN, with Bader's analysis of the density", "program": "our DFT code", "known_error": "In our tests on over 100 crystals, our DFT code's and VASP's mean charges of an element differed by 0.01 e in the median, and by about 0.3 e at most, in perchlorates, where our DFT code's match a calculation with all the electrons."}, "notes": ["Sites are numbered by element in the order of the structure's list, and are given only where an element's atoms differ by 0.05 e or more.", "A Bader charge is not an oxidation state: in a salt it's usually smaller, and in an alloy it also counts how the atoms share the space.", "Our own script averages the atoms' charges, and gives any maximum of the density on a bond between two like atoms of a non-metal or metalloid to those atoms.", "Electrons between the atoms, as in an electride, count as an atom's unless the density has a maximum there."], "structure": {"cell": {"a": 5.568, "b": 7.786, "c": 16.694}, "sites": [["La", "2a", 0, 0, 0], ["La", "4i", 0, 0, 0.3237], ["La", "4j", 0.5, 0, 0.1625], ["Y", "2d", 0.5, 0, 0.5], ["In", "4h", 0, 0.2262, 0.5], ["In", "8l", 0, 0.2625, 0.1608]], "relaxed_in": "r²SCAN", "starting_structure": "a calculated one from the Alexandria database"}, "values": {"mean_charges_e": {"La": 1.17, "Y": 1.46, "In": -1.22}, "charges_of_unlike_sites_e": {"In1": -1.16, "In2": -1.25}, "mean_basin_volumes_Å3": {"La": 26.3, "Y": 19.1, "In": 35.2}}, "ground_state": {"method": "r²SCAN", "program": "our DFT code", "energy_above_hull_meV_per_atom": 22, "magnetic_order": "none"}, "run_times": {"this_property": ["Our DFT code, r²SCAN single point with Bader charges (12 atoms, 243 k-points): 20 s on 16 vCPUs (AMD EPYC)."]}}